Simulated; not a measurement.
{"formula": "YCo4B", "space_group": "P6/mmm", "property": "magnetic ground state among collinear orders", "method": {"name": "r²SCAN", "program": "dft", "known_error": "On metals of V to Ni other than oxides and halides in our tests, it told rightly whether a magnet has a net moment or is an antiferromagnet in 82 of 96, made strong magnets' net moments 14% too large on average, and gave moments to 13 of 22 that have no magnetic order. Its competing phases and elements may have used one too. Put on one zero, their energies agreed within 0.13 meV per atom in nine of ten, but about one magnetic run in fifty ended in another state."}, "notes": ["The moments are spins alone, and a site's is that within a sphere whose radius is about 0.4 of its atom's shortest bond.", "A label such as Y1 counts that element's sites, in the structure's order.", "Moments that are too large can reverse the polarisation's sign, as they do in iron.", "r²SCAN puts the magnetic metals Cr, Fe and Co too low in energy beside many of their compounds, so one that has been made can seem unstable, most of all where that element is among its competing phases.", "In our tests r²SCAN made most magnetic metals' net moments too large, a few by over half. A weak moment can be several times too large, and even a large one may not be real."], "caution": "Some of these results are doubtful; see the notes after them.", "values": {"magnetic_order": "ferromagnetic", "kind_of_order_is_decided_in_this_method": false, "net_moment_μB_per_formula_unit": 4.51, "magnetisation_T": 0.71, "site_moments_μB": {"Y1": -0.19, "Y2": -0.2, "Co1": 1.92, "Co2": [1.33, 1.07], "B": -0.08}, "spin_polarisation_at_fermi_level_percent": -24, "list_of_orders": [{"order": "parallel spins with another filling of the orbitals", "energy_meV_per_magnetic_atom": -6.7}, {"order": "parallel spins", "energy_meV_per_magnetic_atom": 0}, {"order": "spins opposed in none of the Co1–Co2 pairs at 2.41 Å, none of the Co2–Co2 pairs at 2.51 Å and all at 2.91 Å", "energy_meV_per_magnetic_atom": 1.8}]}, "measured": ["The measured magnetic order is ferromagnetic, at 4 K, from magnetisation measurements, on a polycrystal (Caraballo Vivas, arXiv:1707.09868, 2017).", "The measured net moment is 2.82 μB per formula unit, with saturation not fully attained at 9 T, at a low temperature, by magnetisation measurements, on a polycrystal (Burzo et al., Journal of Magnetism and Magnetic Materials, 2007).", "The measured ordered moment of its Co atoms is 1.6 μB, the larger of two different cobalt moments (quoted by Zlotea, thesis, 2002).", "A real order can be non-collinear, or repeat over a longer distance than any of the few arrangements that are calculated.", "A measured moment includes the orbital part, which a calculation without spin–orbit coupling leaves out.", "An ordered moment that is measured by neutrons includes the orbital part, and in an antiferromagnet is lowered by zero-point fluctuations of the spins, while a calculated one is the spin within a sphere.", "Measured: net moment 0.47 μB/atom (with saturation not fully attained at 9 T, at a low temperature, by magnetisation measurements, on a polycrystal).", "Measured: saturation moment per atom 0.442 μB (CeCo4B type, 4.2 K)."], "structure": {"cell": {"a": 5.023, "c": 6.759}, "sites": [["Y", "1a", 0, 0, 0], ["Y", "1b", 0, 0, 0.5], ["Co", "2c", "1/3", "2/3", 0], ["Co", "6i", 0.5, 0, 0.2859], ["B", "2d", "1/3", "2/3", 0.5]], "relaxed_in": "r²SCAN", "starting_structure": "a measured one from the Crystallography Open Database"}, "ground_state": {"method": "r²SCAN", "program": "dft", "energy_above_hull_meV_per_atom": 57}, "notes_on_the_results": {"notes": ["By their coarse meshes of k-points, the list's energies can be several meV off.", "The polarisation is averaged over about 0.1 eV, and is negative since it favours the minority spin.", "The magnetic order is undecided, since no other order was obtained on this structure. The values are for the one that reached it.", "This is the lowest state found from 25 collinear starts. The list's distances and energies, per Co, are from rougher runs with fewer k-points, on the structure to which parallel spins first relaxed. The lowest of them is this state. The list leaves out further states, from +71 up.", "Parallel spins gain 12.0 meV per Co by a distortion that changes the crystal's symmetry, to which an opposed start led. No other order was obtained there, so none is compared with it.", "A distortion to a lower symmetry strains the crystal by up to 1.4% and shifts atoms by up to 0.03 Å, which is averaged out in the structure that is given."]}}